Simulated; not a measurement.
{"title": "SiHCl₃(g) → SiCl₃* + H*, at an atom of a step's edge and the lower terrace's nearest (bare Si and bare C) on otherwise H-covered 4H-SiC(000-1) with bilayer steps", "sort": "dissociative adsorption", "process": "epitaxy on 4H-SiC from the vapour, or its doping, pretreatment or contamination", "equation": "SiHCl₃(g) → SiCl₃* + H*", "surface": "H-covered 4H-SiC(000-1) with bilayer steps: the face that ends in C, with a strip of the top bilayer, four zigzag chains wide, that runs along ⟨11-20⟩ and repeats every eight. The slab is two atomic layers thinner between the strips. The site is at the edge that ends in atoms with one dangling bond each. At the other edge, a top atom of Si is bonded to the lower terrace, and one of C bears two H. The terraces are far narrower than an off-axis wafer's, and only one of the polytype's two sorts of bilayer is on top. Each dangling bond bears H, except at the reacting site. The site is an atom of a step's edge and the lower terrace's nearest (Si and C), which are bare. What it costs to uncover a site isn't counted. In the equation, * marks a group on the surface.", "molecules": ["trichlorosilane"], "series": [{"series": "dissociative adsorption, as the reaction changes (crystal: 4H-SiC; face: (000-1) with bilayer steps; cover of the other sites: H; at an atom of a step's edge and the lower terrace's nearest (bare Si and bare C))", "what_changes": "the reaction", "here": "SiHCl₃(g) → SiCl₃* + H*"}, {"series": "dissociative adsorption, as the face changes (reaction: SiHCl₃(g) → SiCl₃* + H*; crystal: 4H-SiC; cover of the other sites: H; site: an atom of a step's edge and the lower terrace's nearest)", "what_changes": "the face", "here": "(000-1) with bilayer steps, at an atom of a step's edge and the lower terrace's nearest (bare Si and bare C)"}, {"series": "dissociative adsorption, as the site changes (reaction: SiHCl₃(g) → SiCl₃* + H*; crystal: 4H-SiC; face: (000-1) with bilayer steps; cover of the other sites: H)", "what_changes": "the site", "here": "at an atom of a step's edge and the lower terrace's nearest (bare Si and bare C)"}], "method": {"slab": "The slab has 6 atomic layers, and was built at the bulk's r²SCAN+rVV10 lattice constants. Its lowest two layers are held, as is the underside's ending of H. The top's reconstruction and cover were chosen, and weren't tested against others. For this record DFT relaxed all but the 96 held atoms of the slab's 230 (Si₈₀C₈₀H₇₀), in a periodic cell of 12.30 by 21.30 Å at 90° (2.62 nm²) that is 25 Å high.", "dft": "Plane-wave PAW DFT in our DFT code, with a cutoff of 510 eV (around which the plane waves fade out), the single k-point (0.25, 0.25), Gaussian smearing of 0.02 eV and a dipole correction. Each gas is one molecule in a box, at the same cutoff. Structures were converged on r²SCAN+rVV10's own forces, to 0.03 eV/Å unless a doubt says otherwise, by our optimiser, in which a learned potential only chooses the next point. Each energy is then a single point with a search for lower electronic states, magnetic ones included. The values in HSE06-D3(BJ), rev-vdW-DF2 and RPBE are such single points on r²SCAN+rVV10's structures, and not those methods' own minima or saddles. RPBE has no dispersion term, so can put a state that dispersion binds, as it does a large adsorbed molecule, far too high.", "search": "Paths were searched with the potential PET-MAD (PET-MAD-S 1.6, learned from r²SCAN without spin), with D3(BJ) added. From 2 choices of reacting atoms it relaxed 95 poses with the bonds half made, tried to climb from 2 of them to saddles, and drove the bonds from 10 other starts, and found 8 paths, repeats included. The choices were of these sorts: SiCl₃ goes to the Si atom and H to the C atom; SiCl₃ goes to the C atom and H to the Si atom. DFT puts this surface lowest with opposed spins on its two bare atoms, but the potential knows no spin and searched on the closed shell's structure, so a radical's route could have been missed. 3 of the lowest paths were then tried in DFT. The record gives one that runs downhill from the gas if there is one, and otherwise the lowest, preferring those without side reactions. A lower path, or another reaction altogether, may exist. Any barrier between the gas and the path's start wasn't searched for in DFT.", "zero_point_terms": "They are harmonic, from the vibrations of 15 atoms at and around the reacting bonds, with all the others held. Each is for r²SCAN+rVV10's own states, and needn't suit a method whose value is between others."}, "known_errors": ["This sort of step missed our check against measurements. Against 3 measured activation energies of hydrides' and HCl's sticking on Si(001) and Ge(001), with zero-point terms added and the lowest of our mechanisms for each, r²SCAN+rVV10 was off by 0.33 eV on average (98% of their mean size), and too low in each. On the same structures the error was 0.26 eV (77%) in HSE06-D3(BJ), 0.21 eV (62%) in rev-vdW-DF2, 0.19 eV (57%) in RPBE. An apparent activation energy of sticking is only a rough measure of the saddle's energy from the gas.", "In 94 random steps of this kind, a second search with two to four times the tries found a path more than 0.1 eV lower, or one with no barrier, in 6, where barriers averaged 1.0 eV. Six slower ones hadn't ended, and neither search can find a mechanism that wasn't among its routes.", "On our structures, mostly of non-metals, VASP's single points repeated 133 of r²SCAN+rVV10's barriers to 0.008 eV on average (1% of their mean size), and 159 reaction energies to 0.012 eV (1%). A finer k-mesh moved such values by under 0.01 eV on average (under 1%), and by 0.17 eV at most.", "Energies are electronic ones, extrapolated to no smearing, with no zero-point, thermal or entropy terms and no spin–orbit coupling. They hold for this slab and coverage, and the slab's size wasn't varied for this case."], "reacting_bonds": {"site_and_mechanism": "SiCl₃ goes to the C atom and H to the Si atom", "bonds_to_form": ["Si231–C42", "H235–Si19"], "bonds_to_break": ["Si231–H235"]}, "outcome": "No barrier was found along this path. DFT followed it downhill to the reacted state. It starts 0.44 eV below the reactants apart, with the gas's nearest atom 2.1 Å from one of the surface's. That took a rough scan of the bonds' lengths out of a shallow minimum, which rose by no more than 0.01 eV. The gas can also stay whole, as the adsorbed complex, and the barrier from that is unknown.", "values": [{"quantity": "barrier from the path's start to its end", "definition": "No saddle was found, in r²SCAN+rVV10. The other methods didn't test that.", "eV": {"r²SCAN+rVV10": 0.0}}, {"quantity": "adsorption energy", "definition": "The energy of the adsorbed complex less that of the reactants apart. It's negative where the gas binds, before it reacts. Only places near the reacting sites were searched.", "eV": {"r²SCAN+rVV10": -0.48, "HSE06-D3(BJ)": -0.71, "rev-vdW-DF2": -0.46, "RPBE": 0.21}, "agreement": "The slab's 3 methods with dispersion agree on the sign, and span 0.25 eV, or 52% of r²SCAN+rVV10's value. RPBE, without dispersion, has the opposite sign to r²SCAN+rVV10.", "zero_point_term_to_add_eV": {"r²SCAN+rVV10": 0.01}}, {"quantity": "reaction energy", "definition": "The energy of the path's end less that of the reactants apart. It's negative where the step releases energy. The product is the minimum in which this path ends, and may not be the lowest.", "eV": {"r²SCAN+rVV10": -1.95, "HSE06-D3(BJ)": -2.54, "rev-vdW-DF2": -2.02, "RPBE": -0.57}, "agreement": "The slab's 3 methods with dispersion agree on the sign, and span 0.59 eV, or 30% of r²SCAN+rVV10's value. RPBE, without dispersion, has the same sign as r²SCAN+rVV10.", "zero_point_term_to_add_eV": {"r²SCAN+rVV10": 0.04}}, {"quantity": "reaction energy to the lowest product found", "definition": "The same equation's energy, to the lowest product of a separate search over sites and conformers, which a learned potential proposed and DFT relaxed. No path to that product was calculated. This case's series take this value. Its route or site, before it relaxed: SiCl₃ goes to the Si atom and H to the C atom. In it Si19 is bonded to C2, C3, C47 and Si231; C42 is bonded to H235, Si75, Si74 and Si70; Si231 is bonded to Cl233, Cl234, Cl232 and Si19; H235 is bonded to C42.", "eV": {"r²SCAN+rVV10": -3.47, "HSE06-D3(BJ)": -3.99, "rev-vdW-DF2": -3.49, "RPBE": -2.52}, "agreement": "The slab's 3 methods with dispersion agree on the sign, and span 0.52 eV, or 15% of r²SCAN+rVV10's value. RPBE, without dispersion, has the same sign as r²SCAN+rVV10."}], "states": {"about": "All of these are r²SCAN+rVV10's, unless a key names another method. An atom's number is its place in the cell, and a bonded neighbour is any atom within about 1.3 times the sum of the covalent radii, which at a saddle can be a mere contact. Energies count from the surface before the step, with any arriving gas far away. Stiff vibrations are the harmonic ones above 1300 cm⁻¹, of the atoms around the reacting bonds alone. Atoms' moments are Hirshfeld's. A slab's gap and edges are those of the whole thin slab at its k-points, surface states and underside included, so they aren't the material's own. Those points omit Γ, so they can overstate even the slab's gap, and serve only to compare states. Where a molecule has no bound empty level, its LUMO is a state of its box. The dipole is the whole cell's, and is positive where its positive end is on top.", "in_order": [{"state": "the surface before the step", "is": "a minimum", "stiff_vibrations_per_cm": [3015, 3017], "bonded_neighbours_Å": {"Si19": "C2 1.87, C47 1.87, C3 1.87", "C42": "Si75 1.83, Si74 1.84, Si70 1.84"}, "bader_charges_e": {"Si19": 2.2, "C42": -2.34}, "moments_muB": {"cell": 0.0, "C42": -0.54, "Si19": 0.52}, "gap_eV": {"r²SCAN+rVV10": 0.94, "HSE06-D3(BJ)": 1.42}, "band_edges_from_the_vacuum_eV": {"r²SCAN+rVV10": {"highest_filled": -3.8, "lowest_empty": -2.86}, "HSE06-D3(BJ)": {"highest_filled": -4.03, "lowest_empty": -2.61}}, "dipole_e_Å": 2.48}, {"state": "the arriving gas", "is": "a molecule of SiHCl₃", "lengths_Å": {"Si231–H235": 1.47}, "stiff_vibrations_per_cm": [2303], "bonded_neighbours_Å": {"Si231": "H235 1.47, Cl234 2.03, Cl232 2.03, Cl233 2.03", "H235": "Si231 1.47"}, "bader_charges_e": {"Si231": 2.97, "H235": -0.66}, "homo_lumo_gap_eV": {"r²SCAN+rVV10": 7.45, "HSE06-D3(BJ)": 8.21}}, {"state": "the adsorbed complex", "is": "a minimum off the path, the lowest that was found with the gas whole, which may lie at another site", "energy_eV": -0.48, "lengths_Å": {"Si231–H235": 1.47, "H235–C42": 2.49, "Cl234–H225": 2.91}, "stiff_vibrations_per_cm": [2263, 3014, 3017], "bonded_neighbours_Å": {"C42": "Si75 1.84, Si74 1.84, Si70 1.85", "H225": "C43 1.10", "Si231": "H235 1.47, Cl233 2.04, Cl234 2.04, Cl232 2.04", "Cl234": "Si231 2.04", "H235": "Si231 1.47"}, "bader_charges_e": {"C42": -2.31, "H225": 0.02, "Si231": 2.93, "Cl234": -0.78, "H235": -0.65, "sum over the atoms from the gas": -0.05}, "moments_muB": {"cell": 0.0, "C42": -0.55, "Si19": 0.51}, "gap_eV": {"r²SCAN+rVV10": 0.87, "HSE06-D3(BJ)": 1.39}, "dipole_e_Å": 2.27}, {"state": "the path's start", "is": "a minimum", "energy_eV": -0.44, "lengths_Å": {"Si231–C42": 3.55, "H235–Si19": 2.09, "Si231–H235": 1.5}}, {"state": "the path's end", "is": "a minimum", "energy_eV": -1.95, "lengths_Å": {"Si231–C42": 2.0, "H235–Si19": 1.5, "Si231–H235": 2.15}, "stiff_vibrations_per_cm": [2095, 3017, 3048], "bonded_neighbours_Å": {"Si19": "H235 1.50, C47 1.85, C3 1.86, C2 1.86", "C42": "Si75 1.94, Si74 1.95, Si70 1.96, Si231 2.00", "Si231": "C42 2.00, Cl232 2.10, Cl234 2.10, Cl233 2.18", "H235": "Si19 1.50"}, "bader_charges_e": {"Si19": 2.88, "C42": -2.67, "Si231": 2.71, "H235": -0.71, "sum over the atoms from the gas": -0.28}, "gap_eV": {"r²SCAN+rVV10": 2.8, "HSE06-D3(BJ)": 3.48}, "dipole_e_Å": 1.99}]}, "structures": {"about": "Positions in Å of the reacting groups and the atoms that hold them, with the vacuum along +z. The slab is periodic in its plane, so two bonded atoms may be printed a cell apart. The minima and saddles are r²SCAN+rVV10's.", "the path's start": "C2 4.60 9.72 13.13; C3 7.68 9.69 13.14; Si19 6.13 9.09 12.40; C42 4.62 6.22 10.63; C47 6.15 8.88 10.62; Si70 4.61 4.50 10.04; Si74 3.13 7.06 10.03; Si75 6.09 7.04 10.01; Si231 5.66 6.16 14.03; Cl232 4.08 4.90 14.03; Cl233 5.56 7.31 15.72; Cl234 7.37 5.07 14.10; H235 5.73 7.09 12.85", "the path's end": "C2 4.61 9.74 13.08; C3 7.69 9.74 13.11; Si19 6.16 8.92 12.45; C42 4.61 6.21 10.84; C47 6.15 8.90 10.59; Si70 4.61 4.42 10.04; Si74 3.08 7.10 10.05; Si75 6.15 7.10 10.05; Si231 4.62 6.01 12.84; Cl232 3.00 4.83 13.45; Cl233 4.61 7.05 14.75; Cl234 6.27 4.85 13.44; H235 6.20 7.46 12.80"}, "run_times": ["relaxations with the learned potential PET-MAD and D3(BJ) (230 atoms): 41 s on 8 vCPUs (Intel Xeon).", "r²SCAN+rVV10 relaxation in our DFT code, with the learned potential PET-MAD choosing the steps, 8 runs (230 to 235 atoms): 83 to 997 s each on 16 vCPUs (AMD EPYC, Intel Xeon).", "r²SCAN+rVV10 single point in our DFT code, with a search for lower electronic states, 10 runs (230 to 235 atoms): 178 to 584 s each on 16 vCPUs (AMD EPYC, Intel Xeon).", "search for the step's paths with the learned potential PET-MAD and D3(BJ) (235 atoms): 3,425 s on 16 vCPUs (AMD EPYC).", "r²SCAN+rVV10 relaxation of a molecule in our DFT code, with the learned potential PET-MAD choosing the steps (5 atoms): 15 s on 8 vCPUs (AMD EPYC).", "r²SCAN+rVV10 single point of a molecule in our DFT code, with a search for lower electronic states (5 atoms): 18 s on 8 vCPUs (AMD EPYC).", "r²SCAN+rVV10 search for saddles and their ends in our DFT code, with the learned potential PET-MAD choosing the steps (235 atoms): 24,218 s on 16 vCPUs (AMD EPYC).", "rev-vdW-DF2 single point of a molecule in our DFT code, with a search for lower electronic states (5 atoms): 12 s on 8 vCPUs (AMD EPYC).", "RPBE single point of a molecule in our DFT code, with a search for lower electronic states (5 atoms): 7 s on 8 vCPUs (AMD EPYC).", "HSE06-D3(BJ) single point of a molecule in our DFT code, with a search for lower electronic states (5 atoms): 16 s on 8 vCPUs (AMD EPYC).", "rev-vdW-DF2 single point in our DFT code, with a search for lower electronic states, 2 runs (230 to 235 atoms): 124 to 253 s each on 16 vCPUs (AMD EPYC, Intel Xeon).", "RPBE single point in our DFT code, with a search for lower electronic states, 2 runs (230 to 235 atoms): 86 to 405 s each on 16 vCPUs (AMD EPYC, Intel Xeon).", "HSE06-D3(BJ) single point in our DFT code, with a search for lower electronic states (230 atoms): 34 s on one H200.", "rev-vdW-DF2 single points on 2 structures in our DFT code, with a search for lower electronic states (235 atoms): 973 s on 16 vCPUs (Intel Xeon).", "RPBE single points on 2 structures in our DFT code, with a search for lower electronic states (235 atoms): 428 s on 16 vCPUs (Intel Xeon).", "HSE06-D3(BJ) single points on 2 structures in our DFT code, with a search for lower electronic states (235 atoms): 1,738 s on 16 vCPUs (AMD EPYC).", "r²SCAN+rVV10 force constants by finite differences in our DFT code, 3 runs (230 to 235 atoms): 2,626 to 12,402 s each on 16 vCPUs (AMD EPYC, Intel Xeon).", "r²SCAN+rVV10 force constants by finite differences in our DFT code (5 atoms): 65 s on 8 vCPUs (AMD EPYC).", "search for the lowest product with the learned potential PET-MAD and D3(BJ) (235 atoms): 426 s on 16 vCPUs (AMD EPYC).", "HSE06-D3(BJ) single point in our DFT code, with a search for lower electronic states (235 atoms): 1,050 s on 16 vCPUs (AMD EPYC).", "a run of our DFT code that needed more memory (235 atoms): 1,049 s on 16 vCPUs (AMD EPYC).", "ωB97M-V single point in our DFT code, with a search for lower electronic states (235 atoms): 2,374 s on 32 vCPUs (AMD EPYC)."]}